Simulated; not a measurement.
{"property": "binding of a point defect to a dislocation", "host": "GaAs", "host_structure": "zinc-blende", "dislocation": "perfect 60° dislocation", "burgers_vector": "1/2⟨110⟩, 4.01 Å long", "line": "⟨110⟩", "glide_plane": "{111}", "core": "Ga core", "form": "glide set, with a 5/7 ring and a single period (rings as seen along the line)", "defect": "interstitial Li", "series": ["Interstitials at the perfect 60° dislocation (Ga core) in GaAs, by defect", "Interstitial Li at the dislocations of GaAs, by dislocation"], "definition": "The defect's energy in the perfect crystal less that at its best place found at the core, each over the same cell without it, so that a positive value means attraction. The defect is defined by the atoms added and removed, and may take any shape. The main value has the Fermi level at the middle of each method's own gap, and on each side the charge that HSE06 makes stable there, among those found. The cores' own bands keep their filling.", "cell": "A periodic cell of 576 atoms, 16.0 Å long along the line, has two straight dislocations of opposite sign. Each lies 20 Å from the nearest other, and the cell was strained to cancel its mean stress, except along the line. They were begun undissociated, and the cell is too small for widely split partials. The two cores are chemically unlike, and can carry opposite charges, which shifts each one's electrostatic potential. One dislocation takes the defect.", "method": "Plane-wave PAW DFT in our DFT code, at 0 K, with no vibrations or spin–orbit coupling. Every run has a cutoff of 330 eV (the middle of its fade, and below the program's default for many elements), with our DFT code's larger frozen core for As, and Gaussian smearing of 0.01 eV. r²SCAN relaxed the structures, at its own lattice. The values in HSE06 and a dielectric-dependent r²SCAN hybrid (8.6% exact exchange, which is 1/ε∞ in r²SCAN) are single points on those. Each supercell's energy follows our DFT code's search for lower electronic states, magnetic ones included. The reference is a perfect supercell of 576 atoms with the same length along the line. Forces are under 0.02 eV/Å, at the k-point (¼, ¼, ¼). Charged cells have Kumagai and Oba's correction, with r²SCAN's static permittivity (a mean of 13.7), and the two cells are aligned by the potential at the atoms farthest from the cores. A charge counts only where our own test finds its carriers bound to the defect, and not spread through the cell or along a core. A carrier that only a hybrid's own relaxation would trap is missed.", "search": "At the core the learned potential PET-MAD made 96 relaxations, from unlike hollows and other places and from random leaps. At each charge of the main search another learned potential relaxed 76 starts. In 184 more in all, the interstitial had changed places with a near atom. DFT relaxed 28 structures: the lowest of those, and at other charges its own lowest and some with a bond opened, and some for their likeness to the crystal's best. The perfect crystal was searched likewise, with 6 in DFT.", "known_errors": "This kind of calculation missed its small check against measurements. In Si, r²SCAN binds neutral O 44% and neutral B 90% more strongly than measured, and neutral Au 53% more weakly, though measurements average over sites. A weaker check of sites, mostly against images of nitride alloys, passed with 9 of 10: in eight cases in GaN, AlN and diamond (four from one experiment) r²SCAN puts the solute on the observed side of the core, as its size alone would, and in GaN it picks the dislocation that gathers more Al, but not the one that gathers more Mg. Binding energies in other hosts, and the charge levels, are unchecked. In 15 repeats, a cell with 1.8 times the atoms changed r²SCAN's binding by 0.025 eV (3%) on average, and by up to 0.08 eV (20%) for a charged dopant in GaAs. In 5, a longer line changed it by 0.016 eV (1%) on average. In 29 random cases, two searches from different seeds, one twice as wide and neither with exchanges of atoms, gave main values within 0.05 eV in 25. For a vacancy and an interstitial in SiC they differed by 0.6 and 0.7 eV (19 and 66%). In 6 cases the energy at some charge differed by over 0.1 eV, so the other charges and the levels are less sure. On 67 bindings in 14 semiconductors, r²SCAN in VASP differed by 0.024 eV (2%) on average, and at most by 0.18 eV (43%), for Cu in InP. That leaves out five in which VASP ended in another spin state, and those in which it gave no value. In 58 tests of r²SCAN, PBEsol and RPBE on small cells, these settings gave forces within 0.5% of those at 600 eV with the default cores.", "doubts": ["A charged defect's binding here includes the electrostatic potential of a charged line, which depends on the distance to the other core, and in a real crystal on its screening."], "charge": {"at_the_core": 1, "in_the_perfect_crystal": 1}, "binding_energy_eV": {"r²SCAN": 0.05, "HSE06": 0.03, "dielectric-dependent r²SCAN hybrid": 0.05}, "agreement": "At least one is within 0.03 eV of zero, so the sign is unsure. They span 0.02 eV, or 46% of their mean size.", "by_charge": {"+3": {"r²SCAN at the core": "leaves holes in a band", "r²SCAN in the perfect crystal": "leaves holes in a band"}, "+1": {"r²SCAN at the core": "4 As + 6 Ga at 2.52–3.02 Å, 0.0 μB", "r²SCAN in the perfect crystal": "4 As + 6 Ga at 2.50–2.90 Å, 0.0 μB", "binding_eV": {"r²SCAN": 0.05, "HSE06": 0.03}}, "0": {"r²SCAN at the core": "3 As + 6 Ga at 2.79–3.28 Å, 1.0 μB", "r²SCAN in the perfect crystal": "leaves electrons in a band"}, "−1": {"r²SCAN at the core": "5 Ga + 3 As at 2.67–3.05 Å, 0.0 μB", "r²SCAN in the perfect crystal": "leaves electrons in a band"}, "−2": {"r²SCAN at the core": "3 As + 5 Ga at 2.67–3.33 Å, 1.0 μB, but not stable while the clean core is neutral, so the core itself may hold these carriers", "r²SCAN in the perfect crystal": "not calculated"}, "−3": {"r²SCAN at the core": "3 As + 4 Ga at 2.67–3.08 Å, 0.0 μB, but not stable while the clean core is neutral, so the core itself may hold these carriers", "r²SCAN in the perfect crystal": "not calculated"}}, "charge_levels": {"about": "Transitions between the charges that count, in eV above the perfect crystal's valence edge, so with no shallow, hydrogen-like ones. HSE06 has only the charges that r²SCAN makes stable in or near its gap, at the core or in the crystal. The core's are given only within the window in which the clean core stays neutral, as judged by the clean array's bands and by opening or forming a bond to trap two carriers, with like trials of one.", "r²SCAN": {"crystal's_gap": 0.96, "in_the_perfect_crystal": "none found", "window": [0.16, 0.72], "at_the_core": {"+1/−1": 0.55}, "binding_eV_with_the_Fermi_level_at_the_window's_ends": [0.05, 0.38]}, "HSE06": {"crystal's_gap": 1.36, "in_the_perfect_crystal": "none found", "window": [0.17, 1.08], "at_the_core": {"+1/−1": 0.81}, "binding_eV_with_the_Fermi_level_at_the_window's_ends": [0.03, 0.58]}}, "by_place": {"about": "r²SCAN's binding at each unlike place that it relaxed, with the charge +1 there and in the perfect crystal.", "columns": ["x from the core's middle (Å)", "y", "the clean site's volume (% over the crystal's)", "nearest atoms", "binding (eV)"], "rows": [[-1.3, -7.7, 5.3, "4 As + 6 Ga at 2.52–3.02 Å", 0.05], [2.8, 5.6, -4.8, "4 As + 6 Ga at 2.46–2.89 Å", 0.01], [3.7, 2.2, -2.8, "4 As + 6 Ga at 2.44–3.02 Å", 0.0], [4.1, -1.1, 1.5, "4 As + 5 Ga at 2.48–2.98 Å", -0.03], [0.2, -0.8, 9.9, "3 As + 5 Ga at 2.61–3.26 Å", -0.03]]}, "structures_in_r²SCAN": {"about": "Of the main states. Atoms are given in Å from the guest, with z along the line, and at the core y normal to {111}. The crystal's nearest neighbours are 2.45 Å apart. An interstitial's clean site is the six nearest atoms of the clean cell. A Löwdin charge depends on its basis, and suits only a comparison of the two places.", "clean_core": {"period_ang": 4.01, "in_8.02_ang_of_line": {"rings_of_3_4_5_or_7_atoms": {"5": 2, "7": 6}, "atoms_without_their_four_usual_neighbours": {"Ga bonded to 2 As and 1 Ga": 2, "Ga bonded to 3 As and 1 Ga": 2}}, "shortest_and_longest_bonds_ang": {"Ga–As": [2.38, 2.65], "Ga–Ga": [2.42, 2.42]}, "least_and_greatest_bond_angle_deg": [93, 143]}, "at_the_core": {"ang_from_the_core's_middle": 7.8, "side": "away from the extra half-plane (stretched)", "clean_site's_Voronoi_volume_percent_over_the_crystal's": 5.3, "electron's_potential_energy_at_the_clean_site_over_the_far_atoms'_eV": -0.11, "nearest_atoms": "4 As + 6 Ga at 2.52–3.02 Å", "host_atoms_that_moved_over_0.3_bonds": 0, "Lowdin_charge_e": 0.75, "moment_added_to_the_cell_muB": 0.0, "charge_correction_eV": 0.05, "atoms": ["Li 0.00 0.00 0.00", "As -1.21 0.89 2.02", "As -1.20 0.88 -2.06", "As 2.37 0.92 0.07", "As -0.02 -2.56 0.06", "Ga 2.35 -1.67 0.13", "Ga -1.22 -1.69 -2.01", "Ga -1.21 -1.69 2.09", "Ga 1.18 1.85 -2.00", "Ga -2.47 1.68 -0.05", "Ga 1.18 1.84 2.08"]}, "in_the_perfect_crystal": {"nearest_atoms": "4 As + 6 Ga at 2.50–2.90 Å", "host_atoms_that_moved_over_0.3_bonds": 0, "Lowdin_charge_e": 0.76, "moment_added_to_the_cell_muB": 0.0, "charge_correction_eV": 0.06, "atoms": ["Li 0.00 0.00 0.00", "As 0.00 -2.50 0.00", "As -1.18 0.84 -2.04", "As 2.36 0.84 0.00", "As -1.18 0.84 2.04", "Ga 2.36 -1.67 0.00", "Ga -1.18 -1.67 -2.04", "Ga 1.18 1.67 -2.04", "Ga -1.18 -1.67 2.04", "Ga 1.18 1.67 2.05", "Ga -2.36 1.67 0.00"]}}, "run_times": ["r²SCAN relaxation of the host alone in the dipole's cell, with a search for lower electronic states, in our DFT code (576 atoms): 45 s on one H200.", "a search of a defect's sites and shapes, with the learned potential PET-MAD, 2 runs (576 atoms): 228 to 350 s each on 16 vCPUs (AMD EPYC, Intel Xeon).", "r²SCAN relaxation of the defect in the dipole's cell, with a search for lower electronic states, in our DFT code, 28 runs (577 atoms): 48 to 147 s each on one H100.", "relaxations with a learned potential, and not DFT, 14 runs (577 atoms): 4 to 23 s each on one shared H100.", "r²SCAN relaxation of the host after the guest has left, in the dipole's cell, with a search for lower electronic states, in our DFT code, 4 runs (576 atoms): 52 to 65 s each on one H100.", "HSE06 single point of the defect in the dipole's cell, with a search for lower electronic states, in our DFT code, 3 runs (577 atoms): 101 to 103 s each on one H100.", "HSE06 single point of the host alone in the dipole's cell, with a search for lower electronic states, in our DFT code (576 atoms): 92 s on one H200.", "r²SCAN relaxation of carriers that the clean core traps, in the dipole's cell, with a search for lower electronic states, in our DFT code, 5 runs (576 atoms): 67 to 129 s each on one H100.", "r²SCAN relaxation of carriers that the clean core traps, in the dipole's cell, with a search for lower electronic states, in our DFT code (576 atoms): 73 s on one H200.", "dielectric-dependent r²SCAN hybrid single point of the defect in the dipole's cell, with a search for lower electronic states, in our DFT code (577 atoms): 130 s on one H100.", "dielectric-dependent r²SCAN hybrid single point of the host alone in the dipole's cell, with a search for lower electronic states, in our DFT code (576 atoms): 111 s on one H200.", "r²SCAN relaxation of the host alone in the perfect supercell, with a search for lower electronic states, in our DFT code (576 atoms): 41 s on one H100.", "r²SCAN relaxation of the defect in the perfect supercell, with a search for lower electronic states, in our DFT code, 6 runs (577 atoms): 44 to 96 s each on one H100.", "HSE06 single point of the defect in the perfect supercell, with a search for lower electronic states, in our DFT code (577 atoms): 100 s on one H100.", "HSE06 single point of the host alone in the perfect supercell, with a search for lower electronic states, in our DFT code (576 atoms): 87 s on one H200.", "dielectric-dependent r²SCAN hybrid single point of the defect in the perfect supercell, with a search for lower electronic states, in our DFT code (577 atoms): 126 s on one H100.", "dielectric-dependent r²SCAN hybrid single point of the host alone in the perfect supercell, with a search for lower electronic states, in our DFT code (576 atoms): 114 s on one H200."]}